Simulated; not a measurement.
{"formula": "Li4TiO4", "space_group": "Cmcm", "property": "lattice thermal conductivity", "of": {"temperature_K": 600}, "method": {"name": "the phonons' Boltzmann equation with three-phonon, four-phonon and isotope scattering, and wave-like tunnelling between branches, on forces from r²SCAN", "program": "The DFT code, phono3py 4.13 and FourPhonon 1.3, with our own scripts for the force constants", "known_error": "In our test of r²SCAN near 300 K on 7 crystals with such strongly damped phonons, it was typically a factor of 1.4 from the measured value, and mostly too low."}, "notes": ["The crystal is taken as perfectly ordered, and any mixing of its elements on one kind of site, as in a solid solution, would usually lower the conductivity, and greatly if their masses differ widely.", "The conductivity is a mean over directions, for the perfect lattice as it is at 0 K, whether or not that survives to this temperature.", "The force constants were fitted to the forces in 78 randomly displaced supercells, with Born charges found by perturbation theory with r²SCAN.", "The strongest bonds set the cubic forces' share, which says little of a loosely held atom.", "The carriers' medians are weighted by the heat that each mode carries, and that of the free path needn't be the product of the other two. These medians follow whichever modes still carry the heat, so more scattering can raise them.", "Branches are counted from the lowest at each wavevector.", "The phonons' mesh has 350 wavevectors, and a listed mode's share of the heat is that of all its equivalent wavevectors together. The modes nearest Γ also stand for the longer waves that the mesh misses, so their shares, and those of the lowest frequencies, depend on the mesh.", "Tunnelling between branches is in the conductivity, and is left out of the shares of the heat and of the medians.", "An element's sites are numbered in the order in which the structure lists them.", "Wavevectors q are in the reciprocal axes of the conventional cell.", "The remaining notes are on the crystal's structure and ground state.", "In a wide-gap oxide of Ti, V, Nb, Ta, Mo or W, the gap in r²SCAN is typically 0 to 15% below the measured edge of absorption, by our tests."], "caution": "Some of these results are doubtful; see the notes after them.", "structure": {"cell": {"a": 7.884, "b": 7.357, "c": 6.12}, "sites": [["Li", "8e", 0.1593, 0, 0], ["Li", "8g", 0.1456, 0.2682, 0.25], ["Ti", "4c", 0, 0.6589, 0.25], ["O", "8f", 0, 0.2031, 0.5016], ["O", "8g", 0.1982, 0.5308, 0.25]], "relaxed_in": "r²SCAN", "starting_structure": "a calculated one from the Materials Project"}, "values": {"conductivity_W_per_m_K": 4.9, "conductivity_by_axis_W_per_m_K": {"a": 4.9, "b": 4.2, "c": 5.8}, "isotopically_pure_conductivity_W_per_m_K": 5.0, "conductivity_in_100_nm_grains_W_per_m_K": 4.1, "conductivity_by_axis_within_one_100_nm_grain_W_per_m_K": {"a": 4.2, "b": 3.5, "c": 4.7}, "frequency_below_which_heat_is_carried_in_100_nm_grains_cm-1": {"50%": 116, "90%": 316}, "percent_of_heat_by_the_lowest_three_branches_in_100_nm_grains": 67, "lattice_thermal_diffusivity_mm2_per_s": 1.3, "isochoric_heat_capacity_MJ_per_m3_K": 3.81, "heat_carriers": {"median_free_path_nm": 11, "median_speed_km_per_s": 4.1, "median_lifetime_ps": 2.5, "percent_of_heat_capacity_that_carries_half_the_heat": 0.89}, "frequency_below_which_heat_is_carried_cm-1": {"50%": 98, "90%": 286}, "percent_of_heat_by_frequency_cm-1": {"0 to 50": 16, "50 to 100": 35, "100 to 150": 24, "150 to 200": 9, "200 to 250": 4, "250 to 300": 2, "300 to 350": 3, "350 to 400": 1, "over 400": 5}, "percent_of_heat_by_branch": {"1": 19, "2": 35, "3": 20, "4": 4, "5": 3, "6": 2, "7 to 54": 17}, "modes_that_carry_the_most_heat": [{"branch": 2, "at": "q = (0, 0, 1/7)", "equivalent_wavevectors": 2, "frequency_cm-1": 34, "speed_km_per_s": 4.4, "lifetime_ps": 42, "percent_of_heat": 4.6}, {"branch": 2, "at": "q = (0, 1/5, 0)", "equivalent_wavevectors": 2, "frequency_cm-1": 39, "speed_km_per_s": 4.3, "lifetime_ps": 33, "percent_of_heat": 4.2}, {"branch": 3, "at": "q = (1/5, 0, 1/7)", "equivalent_wavevectors": 4, "frequency_cm-1": 89, "speed_km_per_s": 7.5, "lifetime_ps": 4.8, "percent_of_heat": 2.9}, {"branch": 3, "at": "q = (1/5, 0, 0)", "equivalent_wavevectors": 2, "frequency_cm-1": 67, "speed_km_per_s": 7.7, "lifetime_ps": 7.0, "percent_of_heat": 2.6}, {"branch": 1, "at": "q = (1/5, 1/5, 0)", "equivalent_wavevectors": 4, "frequency_cm-1": 53, "speed_km_per_s": 4.0, "lifetime_ps": 14, "percent_of_heat": 2.6}, {"branch": 1, "at": "q = (0, 0, 1/7)", "equivalent_wavevectors": 2, "frequency_cm-1": 33, "speed_km_per_s": 4.3, "lifetime_ps": 25, "percent_of_heat": 2.5}, {"branch": 2, "at": "q = (1/5, 0, 0)", "equivalent_wavevectors": 2, "frequency_cm-1": 37, "speed_km_per_s": 4.3, "lifetime_ps": 21, "percent_of_heat": 2.5}, {"branch": 2, "at": "q = (1/5, 1/5, 1/7)", "equivalent_wavevectors": 8, "frequency_cm-1": 67, "speed_km_per_s": 4.6, "lifetime_ps": 5.5, "percent_of_heat": 2.3}], "heat_capacity_weighted_anharmonic_linewidth_percent_of_frequency": 5.4, "that_linewidth_without_four_phonon_scattering_percent": 3.5, "cubic_forces_at_classical_thermal_displacements_percent_of_harmonic": 27, "four_phonon_percent_of_heat_carrying_phonons_scattering": 13, "tunnelling_percent_of_conductivity": 21}, "ground_state": {"method": "r²SCAN", "program": "dft", "energy_above_hull_meV_per_atom": 0, "magnetic_order": "none"}, "notes_on_the_results": {"notes": ["The conductivity would be 15% higher without four-phonon scattering, and unchanged in the relaxation-time approximation.", "Our own correction for the longest sound waves, which phono3py's mesh samples poorly, gives 11% of the conductivity.", "The grains' walls are taken to scatter every phonon. The conductivity in grains includes 1.0 W/(m K) of tunnelling, which was calculated again with the walls' scattering added to the modes' widths. The values by axis within one grain include tunnelling.", "Tunnelling isn't calculated again for the mean values without four-phonon scattering and with one isotope of each element, but is held at 1.0 W/(m K).", "By the fitted force constants, the lowest optical mode at Γ is 111 cm⁻¹, with 80% of its kinetic energy on O (42% on O2 and 37% on O1) and 20% on Li (15% on Li2); and the lowest mode of the waves that double the cell, at q = (1/2, 1/2, 0), is 112 cm⁻¹, moving the atoms mostly along c, with 44% of its kinetic energy on O (27% on O1 and 18% on O2), 41% on Ti and 14% on Li. A mode can be low because its atoms are heavy, so these shares needn't show which atom is held most loosely.", "At 600 K its phonons are strongly damped. Heat then also shifts their frequencies, which is left out, and can change the value by a third or more.", "A separate calculation of its harmonic spectrum, by frozen waves, found no imaginary mode at its own wavevectors.", "The remaining notes are on the crystal's structure and ground state.", "Learned potentials relaxed some other structures of this formula and put them higher, and DFT didn't calculate them, so one may still be lower."]}, "run_times": {"this_property": ["Drawing of randomly displaced supercells: 3 s on 4 vCPUs (AMD EPYC).", "r²SCAN single point, 56 runs: from 6 s (72 atoms, 6 k-points) to 12 s (90 atoms, 6 k-points) on 16 vCPUs (AMD EPYC), summing to 7.7 min.", "r²SCAN single point, 26 runs: from 9 s (54 atoms, 4 k-points) to 24 s (54 atoms, 2×2×2 k-mesh) on 4 vCPUs (AMD EPYC), summing to 6.2 min.", "r²SCAN DFPT permittivity and Born charges with their ground state (18 atoms, 54 k-points, further k-points of its own for the field's response): 9 s on 16 vCPUs (AMD EPYC).", "phono3py and FourPhonon, phonon Boltzmann transport with three-phonon scattering and randomly sampled four-phonon processes, after a fit of force constants to given forces (18 atoms, 350 three-phonon q-points): 3.5 min on 16 vCPUs (AMD EPYC).", "Together these used 3.4 vCPU-hours."]}}